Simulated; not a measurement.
{"formula": "CaMg4Sn5", "space_group": "P4/mmm", "property": "Mössbauer parameters", "of": {"nucleus": "119Sn"}, "method": {"name": "r²SCAN", "program": "dft", "known_error": "In our tests its isomer shifts missed 27 measured ones by 0.12 mm/s on average, and its splittings were typically a quarter off, and too large for tin(II)."}, "notes": ["The parameters are for atoms at rest. Velocities are for the γ ray of 23.87 keV. The splitting has the sign of eQVzz, for the excited level's tabulated quadrupole moment Q of −132 mb (Stone, IAEA, INDC(NDS)-0833, 2021). A site's number counts its element's sites in the structure's order.", "The isomer shift is against CaSnO₃ or SnO₂, from the density at the nucleus by a straight line that is fitted to the measured shifts of 27 sites. How well it ranks similar crystals hasn't been tested.", "Spin–orbit coupling is left out, which can move the gradients at and beside Sn. In our tests it moved some heavy elements' by next to nothing, and Bi's in Bi₂Se₃ by over half.", "The remaining notes are on the crystal's structure and ground state.", "r²SCAN puts grey tin, the reference for Sn, about 0.1 eV per atom too far below white tin, the metal (against the real difference in Mehl et al., arXiv:2010.07168). So a metal's formation energy can be about 0.1 eV too high for each Sn atom, as our fit to measured intermetallics also finds, with a wide scatter. That changes its energy above the hull only where elemental Sn is a competing phase."], "values": {"sites": {"Sn1": {"isomer_shift_mm_per_s": 2.55, "quadrupole_splitting_mm_per_s": -0.18, "Vzz_1e21_V_per_m2": 2.16, "asymmetry": 0, "Vzz_axis": "along c (towards a neighbouring Sn)"}, "Sn2": {"isomer_shift_mm_per_s": 2.38, "quadrupole_splitting_mm_per_s": 0.18, "Vzz_1e21_V_per_m2": -2.2, "asymmetry": 0, "Vzz_axis": "along c (towards a neighbouring Sn)"}, "Sn3": {"isomer_shift_mm_per_s": 2.53, "quadrupole_splitting_mm_per_s": -0.44, "Vzz_1e21_V_per_m2": 5.26, "asymmetry": 0, "Vzz_axis": "along c (towards a neighbouring Sn)"}}, "mean_isomer_shift_mm_per_s": 2.47}, "structure": {"cell": {"a": 3.81, "c": 17.014}, "sites": [["Ca", "1a", 0, 0, 0], ["Mg", "2g", 0, 0, 0.2117], ["Mg", "2g", 0, 0, 0.4027], ["Sn", "1d", 0.5, 0.5, 0.5], ["Sn", "2h", 0.5, 0.5, 0.1197], ["Sn", "2h", 0.5, 0.5, 0.3068]], "relaxed_in": "r²SCAN", "starting_structure": "a calculated one from the Alexandria database"}, "ground_state": {"method": "r²SCAN", "program": "dft", "energy_above_hull_meV_per_atom": 156, "magnetic_order": "none"}, "notes_on_the_results": {"notes": ["By Löwdin's projections, Sn1's valence shell holds 1.80 s and 3.33 p electrons, of which the p orbital along the axis of Vzz holds 1.01 electrons, and the two across it 1.16 each on average; Sn2's valence shell holds 1.65 s and 3.23 p electrons, of which the p orbital along the axis of Vzz holds 1.04 electrons, and the two across it 1.09 each on average; Sn3's valence shell holds 1.79 s and 3.32 p electrons, of which the p orbital along the axis of Vzz holds 0.98 electrons, and the two across it 1.17 each on average. These counts move charge from anions to cations, so they compare only between sites with like neighbours, and to about 0.03 electron. In our tests an imbalance of under 0.2 electron followed the gradient poorly. In a few test crystals an s electron was worth about +3.6 mm/s of shift, and a p electron −0.4."]}, "run_times": {"this_property": ["r²SCAN single point with electric field gradients, 2 runs (10 atoms): 9 s (864 k-points) and 13 s (1,734 k-points) on 16 vCPUs (AMD EPYC).", "r²SCAN single point (10 atoms, 324 k-points): 27 s on 4 vCPUs (Intel Xeon).", "Together these used 7.7 vCPU-minutes."]}}